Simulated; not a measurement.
{"property": "capture of carriers at a defect's level", "host": "crystalline InGaZnO₄, with Ga and Zn ordered in rows", "formula": "InGaZnO4", "space_group": "P2/m", "defect": "Zn on a site of Ga next to a vacancy of In", "symbol": "Zn_Ga–v_In", "level": "(-1/-2)", "lies_on": "site 2 of In's 2 kinds (6 O at a mean 2.19 Å in the crystal)", "method": "Every value is calculated by DFT, and not measured, in our plane-wave PAW DFT code. Each is under its method's name: the screened hybrid HSE06; DD-r²SCAN, which is r²SCAN with a share of 1/ε∞ = 0.247 of unscreened exact exchange; the middle-range hybrid HISS; or plain r²SCAN, whose gap is too narrow. The cell has 168 sites, on r²SCAN's lattice, with one mean-value k-point and smooth cutoffs centred on 510 eV (HSE06 and HISS) and 540 eV (DD-r²SCAN and r²SCAN). Each charge's start came from a search of many sites, shapes and spins in r²SCAN and HSE06, on an earlier build. HSE06 relaxed those starts. To find two states that a downhill path joins, one charge's structure is then given the other charge and relaxed. Each method relaxed both states at those spins, and followed each along the line through the minima, with closed shells kept unpolarised. Lower electronic states were searched for at both minima's structures, and not at the other points. The points take a looser SCF tolerance than the default, which moved a test's energy by under 0.2 meV. Where the carrier leaves its orbital on the defect, the difference of the two curves is extended as a straight line. Levels have Kumagai and Oba's correction (Phys. Rev. B 89, 195205), and count from that method's own band edges. The ions beyond the cell are added, as a second vibration that a point charge displaces, to the relaxation energies, Huang–Rhys factors, light, barriers and cross-sections. Cross-sections follow Alkauskas, Yan and Van de Walle (Phys. Rev. B 90, 075202), on each method's anharmonic curves. All take HSE06's electron–phonon coupling with the bands within 26 meV of the edge, uncorrected for the cell's charge, and a point charge's Sommerfeld factor at HSE06's harmonic mean mass. That analysis is by our own code. There is no spin–orbit coupling, dispersion term, vibrational entropy or narrowing of the gap by vibrations.", "lab_check": {"result": "This kind missed most of the marks that were set before it was compared with measurements. Only its levels passed. The figures are HSE06's, mostly for Si, Ge and GaN, and no gate oxide or silicon nitride was checked.", "levels": "Passed in HSE06 and DD-r²SCAN, and missed in the other two. 55 of 57 were found, and missed by 0.13 eV on average (10% of the gap), and by up to 0.67. DD-r²SCAN's missed by 0.13, HISS's by 0.18 and r²SCAN's by 0.28. Differences within a host missed by 0.14 eV, which is 90% of their mean size, though those over 0.2 eV had the right sign in 93% of pairs. The only three in oxides (Ga₂O₃ and ZnO) were all about 0.4 eV too shallow (34 to 71% of their depth). HSE06's gaps of GaN and AlN are 8% too narrow, and the other hybrids' 5 to 16% too wide. Oxides' gaps may be further off.", "relaxation_energies": "Missed. 20 were too large by 0.17 eV on average (53% of the measured mean), as an offset and not a factor, and the other hybrids' were larger still. In GaN about 0.07 eV of that comes from how the measured ones are defined. Changes within a host were good to 28%, and those over 0.1 eV had the right sign in 96% of pairs. Ten phonon energies were 37% too low, largely as they leave out the ions beyond the cell.", "light": "Missed. All 16 energies were too low, by 0.45 eV on average (17%; DD-r²SCAN's missed by 12% and HISS's by 11%) and by up to 1.3 in ZnO, though changes over 0.2 eV within a host all had the right sign. Ten widths in GaN were within 11% on average, but their order was unreliable.", "cross_sections": "Missed badly. 30 of 44 got a value. The 16 that release under three times their relaxation energy were off by a median factor of 10, and by up to 10⁵. The other 14 were off by a median factor of about 6,000, and by up to 10¹⁰ or more, nearly all too low, as were all 7 at attractive centres.", "barriers": "Missed. The cross-sections' own had a value for only 11, which missed by 0.02 eV on average, or as much as their size. Of the 16 classical barriers on the curves, 8 were under 0.1 eV, and the rest were 0.12 to 2.3 eV. So a high barrier or a small cross-section here doesn't show that the real capture is slow."}, "known_error": "A random sample, of 69 levels of 25 defects, was repeated in HSE06 in a cell about twice as large, at one k-point. In gaps over 2 eV the levels moved by 0.3% of the gap on average, the relaxation energies by 1.5% of their mean and the barriers by 5% of theirs. In narrower gaps those were 1.3%, 7% and 27%, the last mostly in a few cases. Cross-sections typically moved under twofold, but at worst by over 10⁵ (in Ge). By the later, fuller set of those repeats, about one in nine distances between the minima, and one in seven Huang–Rhys factors, moved by 10% or more. Searching 26 crossings in all coordinates changed their barriers by about 20% of their mean, and lowered 5 by over 0.1 eV. In a small cell, VASP's HSE06 repeated 172 sums of the two relaxation energies to 0.3% of their mean in the wider gaps, and to 0.5% in the narrower. In one more it ended in another electronic state, and was 55% higher. A barrier that rests on an extended curve is rough. Searching 61 defects again, with three times the random moves, found a lower state at 7 of their 183 stable charges (4%).", "definitions": "Q is the mass-weighted distance along the straight line from the higher charge's minimum (x = 0) to the lower's (x = 1). A charge's relaxation energy is its energy at the other's structure above its own minimum. Its phonon energy is from the cell's curvature along Q about that minimum, and its Huang–Rhys factor counts the phonons in its relaxation. A barrier on the curves is the least classical energy at which the two states meet, with the carrier at its band's edge. Tunnelling or a crossing off the line can make a real activation energy far lower, and a repulsive centre's field adds to it. Marcus's is (released − λ)²/4λ, for the mean relaxation energy λ, where the two are within twofold. A capture is inverted if it releases more than the final charge's relaxation energy. Light's energies are vertical ones, between the level and that band's edge. They're given where they lie in the gap and both charges keep the carrier on the defect, and don't show that it glows. A width is at half height, for a Gaussian. It takes one vibration along the line for all those in the cell, and so is narrower than they would give wherever soft and stiff ones both take part. A cross-section is for direct capture by many phonons alone, into one final structure, and is the coefficient over √(3kT/m), with the density-of-states mass. It leaves out capture through excited or hydrogen-like states, other vibrations, Auger capture and light, so a real one can be far larger. The carrier is taken to be in its band, though many oxides trap holes by themselves. A host's atom between the sites, with an empty site beside it, has sometimes just swung aside by about 1 Å, with its bonds whole. A small v is a vacancy.", "notes_with_values_in_HSE06_unless_they_name_another_method": ["Some of these results are doubtful; see the notes after them."], "band_gap_eV": {"HSE06": 3.02, "DD-r²SCAN": 4.08, "HISS": 4.04, "r²SCAN": 1.79}, "level_above_valence_band_eV": {"HSE06": 1.09, "DD-r²SCAN": 1.76, "HISS": 1.67, "r²SCAN": 0.36}, "distance_between_the_minima_u½Å": {"HSE06": 3.0, "DD-r²SCAN": 3.1, "HISS": 3.19, "r²SCAN": 1.31}, "longest_move_of_an_atom_Å": {"HSE06": 0.21, "DD-r²SCAN": 0.21, "HISS": 0.22, "r²SCAN": 0.08}, "part_of_each_relaxation_energy_from_ions_beyond_the_cell_eV": 0.26, "states": [{"charge": -1, "net_spin_μB": 1, "structure_in_HSE06": "One Zn lies on a 5-fold site of Ga, with 5 O at 1.97 to 2.16 Å. A 6-fold site of In is empty, 3.72 Å from the Zn.", "relaxation_is_a_rough_one_from_an_extended_curve_in": "HSE06 and r²SCAN", "relaxation_energy_eV": {"HSE06": 0.96, "DD-r²SCAN": 1.14, "HISS": 1.24, "r²SCAN": 0.32}, "phonon_energy_meV": {"HSE06": 26, "DD-r²SCAN": 27, "HISS": 27, "r²SCAN": 20}, "Huang_Rhys_factor": {"HSE06": 31.0, "DD-r²SCAN": 36.0, "HISS": 39.0, "r²SCAN": 6.8}}, {"charge": -2, "net_spin_μB": 2, "structure_in_HSE06": "One Zn lies on a 5-fold site of Ga, with 5 O at 1.97 to 2.18 Å. A 6-fold site of In is empty, 3.71 Å from the Zn.", "relaxation_energy_eV": {"DD-r²SCAN": 1.24, "HISS": 1.34, "r²SCAN": 0.35}, "phonon_energy_meV": {"HSE06": 31, "DD-r²SCAN": 32, "HISS": 32, "r²SCAN": 21}, "Huang_Rhys_factor": {"HSE06": 30.0, "DD-r²SCAN": 35.0, "HISS": 37.0, "r²SCAN": 7.8}}], "electron_capture": {"reaction": "Zn_Ga–v_In(-1) + e⁻ → Zn_Ga–v_In(-2)", "centre": "repulsive", "energy_released_eV": {"HSE06": 1.93, "DD-r²SCAN": 2.32, "HISS": 2.37, "r²SCAN": 1.44}, "barrier_rests_on_an_extended_curve_in": "HSE06, DD-r²SCAN, HISS and r²SCAN", "barrier_on_the_curves_eV": {"r²SCAN": "0.7 to 0.9, by whether the extension is straight or follows the carrier's eigenvalue, whose 0.7 is usually the nearer"}, "Marcus's_barrier_eV": {"HSE06": 0.21, "DD-r²SCAN": 0.27, "HISS": 0.23, "r²SCAN": 0.9}, "emitted_light_eV": {"HSE06": 0.88, "DD-r²SCAN": 1.08, "HISS": 1.03, "r²SCAN": 1.09}, "its_width_at_0_K_eV": {"DD-r²SCAN": 0.49, "HISS": 0.52, "r²SCAN": 0.33}, "absorbed_light_that_frees_the_carrier_eV": {"DD-r²SCAN": 3.46, "HISS": 3.62}, "doubts_on_the_cross_section": "The coupling was taken at a minimum beyond the stretch over which the curves follow one orbital, so it may be another orbital's.", "direct_multiphonon_cross_section_at_300_K_cm²": {"HSE06": 3.3e-19, "DD-r²SCAN": 5.3e-20, "HISS": 1.4e-19}, "its_range_among_the_hybrids_in_decades": 0.8, "in_HSE06": {"coupling_eV_per_u½Å": 0.028, "coupling_taken_at": "Zn_Ga–v_In(-1)", "Sommerfeld_factor_at_300_K": 0.041, "coefficient_at_300_K_cm³_per_s": 7.8e-12, "cross_section_cm²": {"150 K": 2.4e-20, "450 K": 1.6e-18}, "its_activation_energy_near_300_K_eV": 0.1}}, "hole_capture": {"reaction": "Zn_Ga–v_In(-2) + h⁺ → Zn_Ga–v_In(-1)", "centre": "attractive", "energy_released_eV": {"HSE06": 1.09, "DD-r²SCAN": 1.76, "HISS": 1.67, "r²SCAN": 0.36}, "barrier_rests_on_an_extended_curve_in": "HSE06, DD-r²SCAN, HISS and r²SCAN", "barrier_on_the_curves_eV": {"HSE06": 0.0, "HISS": 0.04, "r²SCAN": 0.0}, "Marcus's_barrier_eV": {"HSE06": 0.0, "DD-r²SCAN": 0.07, "HISS": 0.03, "r²SCAN": 0.0}, "emitted_light_eV": {"DD-r²SCAN": 0.62, "HISS": 0.43}, "its_width_at_0_K_eV": {"DD-r²SCAN": 0.46}, "absorbed_light_that_frees_the_carrier_eV": {"HSE06": 2.14, "DD-r²SCAN": 3.01, "HISS": 3.01, "r²SCAN": 0.7}, "doubts_on_the_cross_section": "The coupling was taken at a minimum beyond the stretch over which the curves follow one orbital, so it may be another orbital's. A value over 2.1e-14 cm² passes what s-wave scattering allows at 300 K, so it only shows that the capture is very fast.", "direct_multiphonon_cross_section_at_300_K_cm²": {"HSE06": 1.3e-13, "DD-r²SCAN": 8.8e-15, "HISS": 4.7e-14, "r²SCAN": 4.6e-14}, "its_range_among_the_hybrids_in_decades": 1.2, "in_HSE06": {"coupling_eV_per_u½Å": 0.011, "coupling_taken_at": "Zn_Ga–v_In(-1)", "Sommerfeld_factor_at_300_K": 35.0, "coefficient_at_300_K_cm³_per_s": 1.1e-06, "cross_section_cm²": {"150 K": 2.8e-13, "450 K": 8.2e-14}, "its_activation_energy_near_300_K_eV": -0.03}}, "agreement_between_methods": {"the_level_lies": {"in the gap's lower half": "HSE06, DD-r²SCAN, HISS and r²SCAN"}, "the_lower_barrier_on_the_curves_is": {"the hole's": "HSE06, DD-r²SCAN and HISS"}, "the_electron's_capture_is": {"inverted": "HSE06, DD-r²SCAN, HISS and r²SCAN"}, "the_hole's_capture_is": {"inverted": "HSE06, DD-r²SCAN, HISS and r²SCAN"}, "range_of_λ_among_the_hybrids_as_percent_of_its_mean": 24}, "atoms_in_HSE06": {"orbital_that_takes_the_carrier": "By Löwdin's projections at x = 0.5 and one k-point, which can make like atoms differ, it has 79% on O6 (mostly p), and 2% on the half of the atoms that is furthest from the defect.", "bonds_and_near_distances_that_change_most_Å_from_-1_to_-2": ["Zn2–O15 2.196 → 2.421", "O6–In1 2.245 → 2.074", "In2–O6 2.207 → 2.042", "Zn2–O6 2.028 → 1.898", "O9–O8 4.779 → 4.892", "O9–O4 3.538 → 3.651", "O13–Ga2 2.193 → 2.113", "O14–Ga1 2.163 → 2.097", "O10–O4 4.740 → 4.804"], "shortest_distances_between_a_vacancy's_neighbours_Å": ["O–O 3.05 → 3.03 (2.86 in the perfect crystal)", "O–O 3.08 → 3.11 (2.86 in the perfect crystal)", "O–O 3.10 → 3.11 (2.86 in the perfect crystal)", "O–O 3.11 → 3.12 (2.86 in the perfect crystal)", "O–O 3.12 → 3.18 (2.95 in the perfect crystal)", "O–O 3.19 → 3.24 (2.95 in the perfect crystal)"], "columns": "atom | place at x = 0, in Å from the defect's middle | move to x = 1, in Å | moments at x = 0 and 1, in μB | Bader charges likewise", "nearest_atoms": ["Zn1 | 0.01 0.94 -1.60 | 0.01 0.00 0.01 | 0.02 0.02 | 1.36 1.36", "O1 | 1.68 1.94 -1.85 | 0.01 -0.01 -0.03 | 0.02 0.01 | -1.32 -1.32", "O2 | 0.07 -1.03 -1.77 | 0.01 0.00 -0.01 | 0.00 0.00 | -1.32 -1.33", "O3 | -1.68 1.98 -1.72 | 0.00 -0.01 -0.01 | 0.03 0.03 | -1.32 -1.32", "O4 | 0.01 1.10 0.46 | -0.02 0.05 -0.02 | 0.86 0.86 | -0.74 -0.75", "O5 | 0.04 0.99 -3.77 | 0.00 0.00 -0.01 | 0.00 0.00 | -1.34 -1.34", "O6 | 1.77 0.08 2.74 | 0.02 0.03 -0.07 | -0.86 0.02 | -0.74 -1.28", "O7 | -1.81 -1.97 0.46 | 0.00 0.01 0.00 | 0.87 0.87 | -0.74 -0.74", "O8 | -1.81 0.08 2.79 | -0.04 0.00 0.02 | 0.01 0.01 | -1.31 -1.31", "O9 | 1.81 -1.95 0.42 | 0.04 -0.05 -0.04 | 0.00 0.01 | -1.31 -1.32", "O10 | -0.03 -3.03 2.79 | -0.01 -0.01 0.00 | 0.01 0.01 | -1.31 -1.31", "O11 | -0.08 -0.99 4.90 | 0.01 0.01 0.02 | 0.00 0.00 | -1.33 -1.33", "In1 | 3.31 -0.98 1.50 | -0.09 0.06 0.08 | -0.01 0.00 | 1.98 1.98", "In2 | 1.68 1.98 1.62 | 0.01 -0.07 0.09 | 0.00 0.01 | 1.98 1.97", "Zn2 | 1.61 0.00 4.76 | 0.02 0.01 -0.20 | -0.02 0.00 | 1.36 1.35", "O12 | 3.30 0.99 0.62 | 0.05 0.03 -0.03 | -0.01 0.00 | -1.30 -1.32", "O13 | 1.72 1.95 4.98 | 0.00 0.02 0.04 | -0.02 0.00 | -1.34 -1.34", "O14 | 3.36 -0.89 5.00 | 0.01 0.00 0.03 | -0.01 0.00 | -1.33 -1.34", "O15 | 1.73 0.07 6.95 | 0.01 0.00 0.02 | 0.00 0.00 | -1.34 -1.35", "Ga1 | 3.36 -0.90 7.17 | -0.01 0.00 -0.03 | 0.00 0.00 | 1.99 1.99", "Ga2 | 1.71 1.96 7.17 | 0.00 -0.01 -0.04 | 0.00 0.00 | 1.98 1.99"]}, "curves_in_HSE06": {"columns": "x | Q in u½Å | the cell's energy in eV above its own minimum, of Zn_Ga–v_In(-1) | of Zn_Ga–v_In(-2). Brackets mark a point that the curve leaves out, as one charge's electrons are changing their state there or before it, and a dash one that wasn't obtained.", "points": ["-1.87 | -5.63 | 2.625 | (3.796)", "-1.39 | -4.16 | 1.408 | (2.558)", "-0.91 | -2.72 | 0.599 | (1.713)", "-0.43 | -1.30 | 0.139 | (1.181)", "0.00 | 0.00 | 0.000 | (0.798)", "0.25 | 0.75 | 0.046 | 0.493", "0.50 | 1.50 | 0.182 | 0.232", "0.75 | 2.25 | 0.399 | 0.061", "1.00 | 3.00 | (0.609) | 0.000", "1.38 | 4.15 | (0.824) | 0.159", "1.74 | 5.22 | – | 0.621", "2.09 | 6.26 | – | 1.422", "2.43 | 7.30 | – | 2.626"]}, "host_crystal": {"primitive_cell_Å": ["6.6346 0.0248 0.0275", "-1.6479 2.8543 0.0000", "1.6985 0.9806 8.6074"], "supercell_matrix": [[-2, -3, 1], [0, 3, -1], [-1, -3, -1]], "nearest_image_Å": 13.2, "means_over_directions_in_r²SCAN": {"optical_permittivity": 4.05, "static_permittivity": 11.9, "mean_longitudinal_optical_phonon_meV": 70}, "masses_of_one_band_and_valley_in_HSE06": {"electron": {"density_of_states": 0.25, "harmonic_mean": 0.25}, "hole": {"density_of_states": 2.1, "harmonic_mean": 1.7}}}, "notes_on_the_results": {"notes_with_values_in_HSE06_unless_they_name_another_method": ["This Zn_Ga–v_In(-1) lies 1.01 eV above the lowest that was found at that charge, and so is metastable. The level between the two charges' lowest states is at 2.09 eV from the valence band's edge.", "Zn_Ga–v_In(-1) has opposed moments, and may be a broken-symmetry stand-in for its true spin state.", "Zn_Ga–v_In(-2) is never the lowest charge (a negative U), by at least 0.31 eV: -1 and -3 are equal at 1.78 eV from the valence band's edge.", "The search for starts, in HSE06 or r²SCAN, met a state a little under its own lowest Zn_Ga–v_In(-2), at this charge or another, in which the host had rearranged further or another defect had formed. That state wasn't taken as a start.", "In the search for starts this pair at -2 lay above its separated parts at every Fermi level, so there it isn't bound, and would last only while they can't move.", "In HSE06, DD-r²SCAN, HISS and r²SCAN Zn_Ga–v_In(-2) changes its electronic state on the way to the conduction band, probably as its remaining hole hops to the carrier's atom. Its curve is extended from before that change."]}, "run_times": ["HSE06 relaxation and search for lower electronic states in our DFT code, 4 runs (167 atoms): 41 to 64 s each on one H100.", "HSE06 in our DFT code: both charges' relaxations, the points of both curves, and the searches for lower electronic states (167 atoms): 574 s on one H100.", "HSE06 relaxation of the perfect supercell, and band edges in the primitive cell, in our DFT code (168 atoms): 20 s on one H200.", "HSE06 electron–phonon couplings with the band edges in our DFT code (167 atoms): 228 s on one H100.", "DD-r²SCAN in our DFT code: both charges' relaxations, the points of both curves, and the searches for lower electronic states (167 atoms): 468 s on one H100.", "DD-r²SCAN relaxation of the perfect supercell, and band edges in the primitive cell, in our DFT code (168 atoms): 27 s on one H200.", "HISS in our DFT code: both charges' relaxations, the points of both curves, and the searches for lower electronic states (167 atoms): 469 s on one H100.", "HISS relaxation of the perfect supercell, and band edges in the primitive cell, in our DFT code (168 atoms): 41 s on one H200.", "r²SCAN in our DFT code: both charges' relaxations, the points of both curves, and the searches for lower electronic states (167 atoms): 2,249 s on 32 vCPUs (AMD EPYC 9755).", "r²SCAN relaxation of the perfect supercell, and band edges in the primitive cell, in our DFT code (168 atoms): 18 s on 32 vCPUs (AMD EPYC)."]}